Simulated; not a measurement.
{"formula": "Rb2PbS2", "space_group": "P2_1/c", "property": "orbital make-up of the electronic states", "method": {"name": "r²SCAN+rVV10, with Löwdin's projections of the states", "program": "our DFT code", "known_error": "In our tests on 61 crystals, our DFT code and VASP agreed within 0.05 eV on a centre and 1 point on a share nine times in ten, but another choice of orbitals often changes a share by 10 to 60% of itself, and typically moves a centre by 0.1 eV, or by 0.3 for an early metal's d and 0.7 for a metal's p."}, "notes": ["Our DFT code projects the states on free atoms' orbitals, made orthogonal by Löwdin's method, and our own script averages over energy, so counts and shares are approximate.", "A shell's centre is the mean energy of the middle 80% of its filled states, over all its element's atoms, and its marks are the means around their 10% and 90% points. Its count includes its share of the bonds, so a formally empty shell has one too.", "Energies are from the valence-band top, and states are counted down to −17 eV. A shell may have gaps between its marks, so its centre is a mean and needn't be a level. Weight in a distant band can pull a mark far out, and the centre too.", "The shares of the highest filled and the lowest empty state are means over any states that are degenerate with them. Those within 0.3 eV can differ, since a flatter band nearby can outweigh that state.", "The rest of the states lies in shells that aren't named, such as most elements' outer s, or in no orbital, as between the atoms. Most metals' empty p shells aren't projected on, so their neighbours' counts and shares take in part of that weight.", "These states are calculated without spin–orbit coupling, which would split Pb 6p and Rb 4p.", "The remaining notes are on the crystal's structure and ground state.", "Without spin–orbit coupling, the gap in r²SCAN+rVV10 of a compound of Pb, Bi or Po can be far wider than the real one, as it is in PbTe and Bi₂Te₃.", "With spin–orbit coupling a gap in r²SCAN+rVV10 is usually too narrow, so it needn't be nearer the real one than the gap without."], "structure": {"cell": {"a": 10.65, "b": 8.289, "c": 8.124, "beta": 105.72}, "sites": [["Rb", "4e", 0.0343, 0.2335, 0.0164], ["Rb", "4e", 0.3157, 0.6482, -0.0036], ["Pb", "4e", 0.357, 0.146, 0.9294], ["S", "4e", 0.1488, 0.5346, 0.2799], ["S", "4e", 0.46, 0.5327, 0.7063]], "relaxed_in": "r²SCAN+rVV10", "starting_structure": "a calculated one from the Open Quantum Materials Database"}, "values": {"filled_shells": {"Rb 4p": {"electrons_per_atom": 6.0, "centre_eV": -10.79, "lower_mark_eV": -11.4, "upper_mark_eV": -10.3}, "Pb 6s": {"electrons_per_atom": 1.8, "centre_eV": -7.11, "lower_mark_eV": -10.7, "upper_mark_eV": -2.6}, "Pb 6p": {"electrons_per_atom": 1.9, "centre_eV": null, "lower_mark_eV": null, "upper_mark_eV": -0.8}, "S 3p": {"electrons_per_atom": 5.0, "centre_eV": -1.34, "lower_mark_eV": -3.4, "upper_mark_eV": -0.5}}, "shares_within_0.3_eV_of_the_valence_band_top_percent": {"S 3p": 72, "Pb 6p": 14, "Pb 6s": 10, "the rest": 4}, "shares_within_0.3_eV_of_the_conduction_band_bottom_percent": {"Pb 6p": 62, "S 3p": 15, "Pb 6s": 2, "the rest": 21}, "shares_of_the_highest_filled_state_percent": {"S 3p": 65, "Pb 6p": 19, "Pb 6s": 12, "the rest": 4}, "shares_of_the_lowest_empty_state_percent": {"Pb 6p": 66, "S 3p": 13, "the rest": 21}}, "ground_state": {"method": "r²SCAN+rVV10", "program": "our DFT code", "energy_above_hull_meV_per_atom": 10, "magnetic_order": "none"}, "notes_on_the_results": {"notes": ["Part of Pb 6p lies far down, among the s bands, which pull its lower mark down to −11.4 eV, and can pull its centre too, which comes out at −2.98 eV, so neither is given as a value.", "The highest energy at which Rb 4p holds most of the states is −10.15 eV, and the next band begins 2.35 eV above that."]}, "run_times": {"this_property": ["Our DFT code, r²SCAN+rVV10 single point with density of states (20 atoms, 36 k-points, 294-point k-mesh for the density of states): 1.8 min on 16 vCPUs (Intel Xeon)."]}}